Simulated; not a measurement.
{"formula": "Sr2GaSiP", "space_group": "P2_1/m", "property": "spin–orbit splittings at the band edges", "method": {"name": "r²SCAN with spin–orbit coupling", "program": "dft", "known_error": "In our tests on 11 semiconductors with no atom heavier than tellurium, r²SCAN's split-off energies were typically 5% under the measured ones (in Carrier and Wei, arXiv:cond-mat/0403409), while its gaps are usually too narrow, and its spin splittings have had only one test against measurement (Sakano et al., arXiv:1205.3005)."}, "notes": ["The bands, and so the gap, were made self-consistent with spin–orbit coupling, with no atom moved.", "The crystal has an inversion, which with time reversal keeps every level twofold, so no band's spins are split.", "Coordinates of k are in the reciprocal axes of the conventional cell."], "caution": "The crystal's structure or ground state is in some doubt; see the notes after the results.", "values": {"r²SCAN_gap_without_the_coupling_eV": 0.15, "r²SCAN_gap_with_the_coupling_eV": 0.15, "valence_top_at": "Γ", "conduction_bottom_at": "near k = (0.33, 0.46, −0.25)", "valence_spin_splitting_meV": 0, "valence_spin_splitting_coefficient_α_eV_Å": 0, "conduction_spin_splitting_meV": 0, "conduction_spin_splitting_coefficient_α_eV_Å": 0}, "structure": {"cell": {"a": 7.446, "b": 4.199, "c": 9.317, "beta": 107.5}, "sites": [["Sr", "2e", 0.1842, 0.25, 0.4029], ["Sr", "2e", 0.231, 0.25, 0.964], ["Ga", "2e", 0.5024, 0.25, 0.7344], ["Si", "2e", 0.68, 0.25, 0.3004], ["P", "2e", 0.823, 0.25, 0.8232]], "relaxed_in": "r²SCAN+rVV10", "starting_structure": "a calculated one from the Alexandria database"}, "ground_state": {"method": "r²SCAN+rVV10", "program": "dft", "energy_above_hull_meV_per_atom": 102, "magnetic_order": "none"}, "notes_on_the_results": {"notes": ["Without the coupling, neither edge is a threefold level that lies clear of the other bands, so no split-off energy is given.", "The remaining notes are on the crystal's structure and ground state.", "In r²SCAN+rVV10, a gap as narrow as this crystal's is often half the real one, or less."]}, "run_times": {"this_property": ["r²SCAN single point, 2 runs (10 atoms): 6 s (36 k-points) and 14 s (144 k-points) on 4 vCPUs (AMD EPYC).", "r²SCAN single point with band energies (10 atoms, 90 k-points, bands at 157 k-points): 9 s on 16 vCPUs (AMD EPYC).", "r²SCAN single point with band energies (10 atoms, 90 k-points, bands at 35 k-points): 15 s on 4 vCPUs (AMD EPYC).", "r²SCAN+SOC single point with band energies (10 atoms, 60 k-points, with a search for the band edges over many further k-points): 13 s on 16 vCPUs (AMD EPYC).", "Together these used 8.2 vCPU-minutes."]}}